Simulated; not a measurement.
{"material": "rutile TiO₂ with 1 Gd for Ti and 1 Ta for Ti in 16 formula units, in the lowest arrangement found, stress-free", "wanted": "its energy against competing phases", "series": ["rutile TiO₂ with 1 M for Ti and 1 Ta for Ti in 16 formula units, in the lowest arrangement found, stress-free: M changes", "rutile TiO₂ with n times 1 Gd for Ti and 1 Ta for Ti, in the lowest arrangement found, stress-free: the share changes", "rutile TiO₂ with 1 Gd for Ti in 16 formula units, made neutral, in the lowest arrangement found, stress-free: what makes it neutral changes", "rutile TiO₂ with 1 Gd for Ti and 1 M for Ti in 16 formula units, in the lowest arrangement found, stress-free: M changes"], "method": "Plane-wave PAW DFT in VASP 6.6.1 (a patched build, r10 and r13), at 0 K and without spin, in a neutral periodic cell, Ti₁₄GdTaO₃₂. It has a cutoff of 600 eV, mostly the GW potentials, a correction for Pulay stress, and 8 k-points, moved a quarter of a step off Γ. The 4f shell of Gd is held in the core. The learned potential PET-MAD relaxed all 6 distinct arrangements of the added and missing atoms. It then searched for distortions from 190 shaken starts, and PBEsol relaxed its lowest 6 minima and went on from the lowest. The arrangements had two searches, of which the second and longer favoured symmetric ones, and replaced the first only if PBEsol put it 3 meV per formula unit lower. Each functional relaxed the atoms and the lattice itself, and went on downhill wherever a vibration at Γ was unstable, alone or with a strain, whose stiffness was taken from the learned potential. So only distortions with this cell's period were tried. Each other phase has its own search and relaxations, in a cell and on a k-mesh of its own. The α-PbO₂-type cell had no test of its vibrations in DFT. Since the functionals then had different forms of the α-PbO₂-type cell, r²SCAN+rVV10, PBEsol and the LDA each relaxed another functional's form too. That gave no minimum of this phase over 0.5 meV per formula unit below the one that each functional already had, which may be such a form itself. HSE06's energies are for the r²SCAN+rVV10 structures, as PBEsol's on a fine k-mesh plus the hybrid's change from it on a coarse one.", "definitions": "A formula unit is that of the undoped host, TiO₂, with its share of any added or missing atoms. Energies have no zero-point or thermal part, and no surfaces. A cell's framework is the bonds of the cations on Ti's sites, up to 1.3 times each one's mean length. The cell counts as its phase while it keeps most of the ideal framework's bonds, gains few others, and keeps roughly its shape, so it may be tilted, distorted, or rebuilt around a dopant. Coordinations are Hoppe's effective ones.", "known_errors": ["Against measurements, where the first method is judged by marks that were set beforehand.", "The enthalpy from undoped rutile to anatase, brookite and α-PbO₂-type TiO₂, in r²SCAN+rVV10, PBEsol, the LDA and HSE06: 3 changes are off by 169%, 287%, 240% and 305% of their mean size (mark 50%); the sign is right in 0, 0, 0 and 0 of 3 (mark 100%). That misses.", "Every method here puts undoped anatase, brookite and α-PbO₂-type TiO₂ below rutile, though all three are measured to lie above it.", "In four cases, finer k-meshes moved these energies by up to 1.5 meV per formula unit (6% of that difference), and HSE06's by up to 4 meV (1% of that one).", "A doped cell is one arrangement, and not an average over them. So the arrangement, and the cell's shape, can decide the sign of a change, and of a trend with the share.", "The learned potential slightly favours polar forms. Of the first 135 cells that were searched again from another seed, two ended lower, by 1 and 4 meV per formula unit. "], "doubts": ["Some of these results are doubtful; see the notes after them."], "the anatase phase's energy over the rutile one's, in meV per formula unit": {"r²SCAN+rVV10": 10.8, "PBEsol": -50.6, "LDA": -19.6, "HSE06": -85.7, "methods_agree_on_the_sign": "no"}, "the α-PbO₂-type phase's energy over the rutile one's, in meV per formula unit": {"r²SCAN+rVV10": -57.6, "PBEsol": -49.0, "LDA": -61.1, "HSE06": -39.2, "methods_agree_on_the_sign": "yes"}, "changes": {"from": "rutile TiO₂, stress-free", "the anatase phase's energy over the rutile one's, in meV per formula unit": {"r²SCAN+rVV10": 15.1, "PBEsol": 12.2, "LDA": 15.0, "HSE06": 5.6, "methods_agree_on_the_sign": "yes"}, "the α-PbO₂-type phase's energy over the rutile one's, in meV per formula unit": {"r²SCAN+rVV10": -31.0, "PBEsol": -26.6, "LDA": -32.6, "HSE06": -33.0, "methods_agree_on_the_sign": "yes"}}, "each_phase_in_r²SCAN+rVV10": {"rutile": {"space_group": "Cm", "a_b_c_A": [4.621, 4.621, 3.002], "volume_per_formula_unit_A3": 32.05, "mean_bond_A_and_coordination": {"Ti": [1.955, 5.8], "Gd": [2.215, 5.9], "Ta": [1.98, 6.0]}, "framework's_bonds": {"ideal": 96, "lost": 0, "new": 0}, "largest_shift_from_an_ideal_site_A": 0.41, "HSE06_gap_eV": 3.39}, "anatase": {"space_group": "P1", "a_b_c_A": [3.806, 3.81, 9.748], "volume_per_formula_unit_A3": 35.33, "mean_bond_A_and_coordination": {"Ti": [1.945, 5.8], "Gd": [2.189, 5.8], "Ta": [1.976, 5.9]}, "framework's_bonds": {"ideal": 96, "lost": 0, "new": 0}, "largest_shift_from_an_ideal_site_A": 0.29, "HSE06_gap_eV": 3.69}, "α-PbO₂-type": {"space_group": "P1", "a_b_c_A": [4.606, 5.525, 4.937], "volume_per_formula_unit_A3": 31.41, "mean_bond_A_and_coordination": {"Ti": [1.939, 5.4], "Ta": [1.982, 5.6], "Gd": [2.228, 5.9]}, "framework's_bonds": {"ideal": 96, "lost": 0, "new": 2}, "largest_shift_from_an_ideal_site_A": 0.4, "HSE06_gap_eV": 4.35}}, "notes_on_the_results": {"doubts": ["The α-PbO₂-type cell ends in another form in the LDA than in r²SCAN+rVV10 and PBEsol, so their values are for different structures, in which some distances differ by about 0.7 Å or more, even at one volume.", "The α-PbO₂-type cell is partly rebuilt, since in r²SCAN+rVV10 its framework has 2 bonds that the ideal phase lacks.", "The α-PbO₂-type cell is partly rebuilt, since in PBEsol its framework has 1 bond that the ideal phase lacks.", "The α-PbO₂-type cell is partly rebuilt, since in the LDA its framework has 3 bonds that the ideal phase lacks."]}, "run_times": ["a search with the learned potential PET-MAD, 3 runs (48 atoms): 189 to 246 s each on 16 vCPUs (AMD EPYC, Intel Xeon).", "a search with the learned potential PET-MAD, 3 runs (48 atoms): 285 to 500 s each on 32 vCPUs (AMD EPYC, Intel Xeon).", "PBEsol relaxation in VASP, 25 runs (48 atoms): 160 to 1,341 s each on 32 vCPUs (AMD EPYC, Intel Xeon).", "PBEsol forces on displaced atoms in VASP, 25 runs (48 atoms): 1,422 to 3,159 s each on 32 vCPUs (AMD EPYC, Intel Xeon).", "r²SCAN+rVV10 relaxation in VASP, 6 runs (48 atoms): 537 to 1,762 s each on 32 vCPUs (AMD EPYC, Intel Xeon).", "PBEsol permittivity and Born charges by perturbation theory in VASP, 3 runs (48 atoms): 1,733 to 4,105 s each on 32 vCPUs (AMD EPYC, Intel Xeon).", "r²SCAN+rVV10 forces on displaced atoms in VASP, 15 runs (48 atoms): 1,280 to 3,690 s each on 32 vCPUs (AMD EPYC, Intel Xeon).", "LDA relaxation in VASP, 6 runs (48 atoms): 178 to 1,291 s each on 32 vCPUs (AMD EPYC, Intel Xeon).", "LDA forces on displaced atoms in VASP, 12 runs (48 atoms): 201 to 1,785 s each on 32 vCPUs (AMD EPYC, Intel Xeon).", "r²SCAN+rVV10 relaxation under constant forces in VASP, 8 runs (48 atoms): 1,238 to 3,244 s each on 32 vCPUs (AMD EPYC, Intel Xeon).", "r²SCAN+rVV10 levels on a fine mesh in VASP (48 atoms): 2,263 s on 32 vCPUs (Intel Xeon).", "PBEsol relaxation under constant forces in VASP, 4 runs (48 atoms): 656 to 1,339 s each on 32 vCPUs (AMD EPYC, Intel Xeon).", "PBEsol levels on a fine mesh in VASP, 4 runs (48 atoms): 629 to 1,584 s each on 32 vCPUs (AMD EPYC, Intel Xeon).", "LDA permittivity and Born charges by perturbation theory in VASP (48 atoms): 2,543 s on 32 vCPUs (AMD EPYC).", "LDA relaxation under constant forces in VASP, 4 runs (48 atoms): 405 to 1,320 s each on 32 vCPUs (AMD EPYC).", "LDA levels on a fine mesh in VASP (48 atoms): 1,078 s on 32 vCPUs (AMD EPYC).", "HSE06 single point in VASP, 3 runs (48 atoms): 3,437 to 5,551 s each on 32 vCPUs (AMD EPYC, Intel Xeon).", "dielectric-dependent hybrid single point in VASP (48 atoms): 3,496 s on 32 vCPUs (Intel Xeon)."]}